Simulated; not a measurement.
{"formula": "C14H17BF2N4", "space_group": "P-1", "property": "band gap", "method": {"name": "HSE06, without phonons or spin–orbit coupling, but for the values that name the coupling", "program": "dft", "known_error": ""}, "notes": ["Coordinates of k are in the reciprocal axes of the conventional cell."], "values": {"band_gap_eV": 1.42, "gap_type": "indirect, but nearly direct", "valence_top_at": "zone-boundary point k = (0.5, 0, 0)", "conduction_bottom_at": "zone-boundary point k = (0.5, 0, −0.5)", "least_direct_gap_eV": 1.44, "least_direct_gap_at": "zone-boundary point k = (0.5, 0, 0)", "band_gap_with_spin_orbit_eV": 1.42}, "structure": {"cell": {"a": 7.135, "b": 7.422, "c": 13.011, "alpha": 96.19, "beta": 99.76, "gamma": 92.84}, "sites": [["C", "2i", 0.1317, 0.2552, 0.4519], ["C", "2i", 0.1789, 0.4249, 0.4219], ["C", "2i", 0.1932, 0.2713, 0.5608], ["C", "2i", 0.2037, 1.0008, 0.8229], ["C", "2i", 0.2083, 0.9312, 0.9168], ["C", "2i", 0.2084, 0.7843, 0.1077], ["C", "2i", 0.2579, 0.1845, 0.8204], ["C", "2i", 0.267, 0.5392, 0.5124], ["C", "2i", 0.2675, 0.0422, 0.0139], ["C", "2i", 0.3181, 0.2959, 0.9159], ["C", "2i", 0.3226, 0.2274, 0.0106], ["C", "2i", 0.3217, 0.8139, 0.4215], ["C", "2i", 0.3177, 0.092, 0.2042], ["C", "2i", 0.3445, 0.731, 0.5243], ["H", "2i", 0.0609, 0.1356, 0.4037], ["H", "2i", 0.0588, 0.7561, 0.0705], ["H", "2i", 0.1532, 0.4632, 0.3433], ["H", "2i", 0.1598, 0.9121, 0.7503], ["H", "2i", 0.1673, 0.7888, 0.9153], ["H", "2i", 0.1713, 0.8178, 0.3875], ["H", "2i", 0.2244, 0.755, 0.1886], ["H", "2i", 0.2184, 0.1997, 0.2071], ["H", "2i", 0.2753, 0.8116, 0.581], ["H", "2i", 0.2952, 0.6931, 0.0672], ["H", "2i", 0.3086, 0.0128, 0.2688], ["H", "2i", 0.3592, 0.4383, 0.9153], ["H", "2i", 0.3692, 0.3169, 0.0827], ["H", "2i", 0.3849, 0.953, 0.4347], ["H", "2i", 0.3912, 0.7361, 0.3646], ["H", "2i", 0.4618, 0.1565, 0.2147], ["H", "2i", 0.4957, 0.7365, 0.5602], ["B", "2i", 0.3228, 0.4651, 0.7158], ["N", "2i", 0.1821, 0.1641, 0.6371], ["N", "2i", 0.2515, 0.2593, 0.7273], ["N", "2i", 0.2754, 0.4432, 0.5957], ["N", "2i", 0.2717, 0.9728, 0.1063], ["F", "2i", 0.2156, 0.5882, 0.7634], ["F", "2i", 0.5148, 0.4974, 0.7574]], "relaxed_in": "r²SCAN+rVV10", "starting_structure": "a measured one from the Crystallography Open Database"}, "ground_state": {"method": "r²SCAN+rVV10", "program": "dft", "energy_above_hull_meV_per_atom": 198, "band_gap_eV": 1.01, "magnetic_order": "none"}, "notes_on_the_results": {"notes": ["At their nearest, the two edges' k-points lie 0.25 Å⁻¹ apart.", "Spin–orbit coupling doesn't change the gap in r²SCAN on this structure, and so is taken not to change HSE06's.", "The remaining notes are on the crystal's structure and ground state.", "Its volume ends 5% smaller than in the measured structure from which it began. The calculation leaves out thermal and zero-point expansion."]}, "run_times": {"this_property": ["HSE06 single point with band energies (76 atoms, 18 k-points, bands at 7 k-points): 56 s on 32 vCPUs (Intel Xeon).", "r²SCAN single point, 2 runs (76 atoms): 13 s (18 k-points) and 42 s (72 k-points) on 16 vCPUs (Intel Xeon).", "r²SCAN single point with band energies, 3 runs (76 atoms, 18 k-points): from 27 s (bands at 30 k-points) to 45 s (bands at 94 k-points) on 16 vCPUs (Intel Xeon), summing to 1.8 min.", "r²SCAN+SOC single point with band energies (76 atoms, 18 k-points, with a search for the band edges over many further k-points): 58 s on 16 vCPUs (Intel Xeon).", "Together these used 89 vCPU-minutes.", "Of these, the runs added for a study of the band edges with spin–orbit coupling (methods run: r²SCAN, r²SCAN+SOC) used 59 vCPU-minutes.", "A calculation may also rest on runs that weren't added for it."]}}